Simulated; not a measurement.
{"material": "amorphous SiO₂/largely crystalline HfO₂ with an oxide layer of Ba, at 10.9×10¹⁴ cations/cm²", "family": "thinner and thicker dipole layers between amorphous silica and largely crystalline hafnia", "design": {"dopant": "Ba", "codopant": null, "share": 50, "cations": 12}, "added_cations_1e14_per_cm2": {"Ba": 10.88}, "method": "Learned potentials made this structure. NEP89 quenched the two films, and PET-MAD relaxed them, and then, with every mass set to 25 u, melted the middle of the stack at 5000 K, held it at 3200 K for 4.5 ps, cooled it to 1400 K in 9 ps and then to 100 K, and relaxed it. r²SCAN at 500 eV (PAW, Γ point, dipole correction) then relaxed it for up to 12 steps, towards 0.12 eV/Å. Atoms tagged 0 stayed where the potentials put them, and those tagged 2 moved as one body. The undoped stacks' and crystalline oxides' values were calculated beforehand in the DFT code, with the same PAW files. A threshold shift is the vacuum step of a blank, which is the same stack with a layer of HfO₂, less this stack's. The blank's layer has as many cations as this one. What HSE06 adds to the blank is taken from a blank with eight. No cell was tested for whether bonds still join the silica to the hafnia.", "check_against_measurements": "At this dose the method failed its check. With La, Al and Y, mean shifts from the blank were 0.37 V off, where predicting no shift gives 0.29, though the three came out in the measured order. From the stack with no layer, which wasn't the check's zero, they were 0.20 V off. The measured values were interpolated or scaled from other doses, and the other elements and quantities are unchecked at this one. No measured shift was compared for Ba.", "limits": "There is no silicon channel, gate metal or fixed charge, and the layer was put at the interface by hand. The potentials have no explicit long-range electrostatics. PET-MAD's energies favour large dipoles more than r²SCAN's do, so it probably exaggerates differences between layers. The slab's free faces can set its gap. The melt's height is fixed by an assumed volume for each oxide, which the added thickness mostly repeats.", "note": "This is one small glass. Its step scatters from glass to glass by 0.6 to 1.2 V, depending on the layer, so only the mean of many is a prediction. A state's shares are as the DFT code divides it among the atoms, and another division would give other shares.", "zero_of_the_shifts": "The blank only adds HfO₂ to HfO₂, which should shift nothing, yet its vacuum step lies 0.41 ± 0.05 V from that of the stack with no layer, for an unknown cause. So the zero of these shifts is unsure by about that much, and those from the blank were mostly more negative than the measured ones.", "threshold_shift_of_all_cells_V": {"mean": -1.905, "standard_error": 0.092, "cells": 128, "mean_from_the_stack_with_no_layer": -1.495}, "r2SCAN": {"vacuum_step_hafnia_less_silica_eV": 1.263, "slab_gap_eV": 2.824, "highest_filled_state_shares": {"O": 0.95, "Si": 0.0, "Hf": 0.04, "Ba": 0.0}, "lowest_empty_state_shares": {"O": 0.7, "Si": 0.21, "Hf": 0.0, "Ba": 0.09}, "threshold_shift_V": -3.102, "largest_force_left_eV_per_angstrom": 0.1, "dopants": {"Ba": {"effective_coordination_number": 5.37, "oxygen_bond_angstrom": 2.694, "share_of_its_oxygens_on_Si": 0.61, "share_of_its_oxygens_on_Hf": 0.48}}, "Si_O_Si_bridges": 39, "oxygens_on_one_Si": 18, "O_O_bonds": 0}, "structure_from_the_learned_potentials": {"cell_angstrom": [10.5, 10.5, 31.0], "elements": "O O O O O Si Si O O O O O O O Si O O Si O O O Si Si Si Si O O Si O O O Si O Si O O O O O O O Si O O O Si O Si O O Si Si O O Si O Si O O Si Si O O O Si O Si O O Si O Si O O O O Hf Hf O Hf Hf O O O O O O O O Hf O O Hf Hf O Hf O Hf Hf O O O Hf O Hf Hf O Hf O Hf O O O O Hf O Hf Hf O Hf O Hf O Hf O O O O O O O O O O O O O O O Hf Hf Hf O O O Ba O O Ba Ba O O O Ba Ba O O O Ba O Ba Ba Ba Ba O O Ba Ba", "tags": "000100001100000111100001011101001111100100100110101111101101001110011110211212212211111222212122211111211222112122121222111211122212112221212112111111111111111111111111", "positions_angstrom": [[8.595, 2.858, 5.111], [7.49, 2.323, 7.421], [4.572, 2.184, 7.705], [4.762, 3.451, 11.731], [8.938, 7.068, 8.362], [7.246, 3.088, 6.012], [4.482, 1.883, 6.116], [7.182, 4.684, 6.294], [6.775, 2.152, 12.724], [4.0, 0.199, 9.918], [0.291, 10.341, 7.775], [3.583, 8.041, 5.659], [9.866, 8.601, 6.069], [5.073, 6.066, 6.223], [10.054, 2.414, 5.713], [8.676, 5.846, 10.407], [5.24, 5.946, 11.137], [5.519, 3.152, 13.231], [4.464, 2.258, 14.119], [5.875, 2.416, 5.432], [7.478, 7.368, 6.261], [3.532, 6.531, 6.263], [8.811, 2.454, 8.343], [5.411, 7.585, 11.034], [6.568, 6.095, 6.798], [10.429, 4.279, 11.482], [2.031, 8.993, 10.374], [4.016, 2.259, 15.781], [2.935, 6.519, 7.784], [3.307, 4.678, 9.836], [10.207, 0.818, 5.375], [3.209, 9.513, 6.247], [2.917, 5.255, 12.438], [0.796, 9.865, 11.061], [1.094, 0.915, 11.095], [6.063, 4.457, 13.949], [8.865, 1.123, 9.241], [2.65, 5.409, 5.449], [6.499, 6.269, 8.419], [9.026, 3.145, 13.913], [4.184, 0.282, 5.871], [2.167, 3.931, 5.99], [0.784, 5.475, 9.275], [8.343, 9.506, 7.888], [10.048, 2.59, 7.323], [7.728, 6.743, 9.429], [3.975, 3.789, 16.246], [9.527, 10.202, 8.785], [9.027, 3.738, 9.258], [0.786, 3.398, 5.287], [4.009, 4.903, 11.364], [1.969, 10.499, 15.563], [9.991, 9.458, 10.108], [4.427, 8.048, 9.806], [9.931, 9.998, 13.724], [2.064, 4.099, 7.625], [3.421, 9.271, 9.501], [4.214, 0.657, 20.402], [1.741, 9.798, 5.651], [9.976, 4.837, 10.096], [8.673, 8.107, 7.093], [3.147, 9.31, 7.849], [0.367, 9.241, 12.537], [7.493, 1.229, 15.081], [8.123, 1.844, 13.765], [3.262, 2.797, 5.586], [2.335, 5.307, 8.695], [6.978, 7.758, 10.444], [0.362, 5.492, 14.551], [10.027, 5.951, 15.842], [5.146, 8.293, 12.41], [0.245, 10.005, 6.185], [3.907, 2.723, 25.822], [7.545, 2.451, 21.306], [6.122, 6.249, 22.053], [1.465, 2.722, 25.883], [9.196, 1.092, 21.753], [2.614, 4.472, 25.457], [9.115, 7.972, 23.869], [8.255, 9.457, 19.366], [0.026, 6.221, 24.359], [9.155, 9.727, 25.819], [2.087, 1.56, 21.386], [10.432, 9.918, 22.22], [2.894, 7.446, 18.236], [5.18, 9.691, 22.265], [0.184, 7.404, 16.35], [9.155, 2.726, 25.821], [6.713, 2.724, 25.876], [2.613, 0.972, 25.456], [6.394, 0.974, 24.058], [10.307, 2.73, 22.236], [7.86, 4.473, 25.45], [0.169, 4.495, 21.371], [1.465, 9.72, 25.882], [0.028, 2.724, 24.353], [9.117, 0.98, 23.865], [8.246, 8.31, 16.31], [1.078, 8.1, 18.04], [6.398, 8.415, 19.993], [8.687, 5.238, 20.958], [3.002, 9.547, 14.806], [2.614, 7.97, 25.459], [4.919, 4.444, 20.241], [0.273, 8.173, 21.208], [5.276, 6.224, 24.349], [6.39, 4.474, 24.059], [7.861, 7.973, 25.451], [10.402, 3.955, 19.478], [3.506, 2.955, 20.715], [3.867, 0.974, 23.871], [8.768, 8.025, 20.909], [6.714, 6.224, 25.874], [3.907, 9.726, 25.828], [6.99, 8.104, 21.812], [3.865, 7.978, 23.872], [3.106, 0.016, 21.93], [7.864, 0.974, 25.448], [1.142, 0.973, 24.067], [0.029, 9.721, 24.352], [0.414, 6.377, 22.204], [9.104, 5.565, 18.948], [2.265, 8.874, 21.215], [5.276, 2.724, 24.35], [2.174, 4.44, 21.015], [8.444, 9.952, 17.425], [5.11, 2.518, 22.112], [1.14, 4.474, 24.071], [1.467, 6.221, 25.889], [3.91, 6.224, 25.825], [7.662, 10.18, 21.81], [6.715, 9.724, 25.877], [7.318, 4.54, 18.895], [6.655, 0.419, 19.336], [9.112, 4.48, 23.866], [3.863, 4.478, 23.869], [9.155, 6.223, 25.83], [9.205, 0.76, 19.829], [1.142, 7.968, 24.07], [6.095, 0.871, 21.228], [5.276, 9.725, 24.353], [6.794, 4.373, 20.939], [0.108, 9.219, 19.382], [6.392, 7.975, 24.06], [6.32, 8.22, 16.132], [4.647, 9.601, 18.175], [9.004, 8.932, 14.466], [8.449, 6.305, 15.519], [1.072, 3.078, 13.351], [2.142, 7.349, 13.631], [1.659, 9.93, 17.066], [3.019, 2.674, 18.884], [9.047, 0.666, 13.004], [0.948, 1.289, 18.843], [5.914, 1.679, 9.835], [10.007, 4.954, 17.118], [0.439, 6.672, 19.463], [8.46, 7.406, 18.168], [5.589, 10.014, 14.283], [0.547, 0.189, 14.712], [7.473, 1.958, 17.522], [5.904, 5.566, 16.42], [2.126, 4.755, 17.998], [2.216, 1.847, 9.05], [2.464, 1.592, 15.683], [4.958, 1.2, 16.533], [3.576, 6.573, 21.184], [8.353, 5.42, 13.055]]}, "structure_after_r2SCAN": {"cell_angstrom": [10.5, 10.5, 31.0], "elements": "O O O O O Si Si O O O O O O O Si O O Si O O O Si Si Si Si O O Si O O O Si O Si O O O O O O O Si O O O Si O Si O O Si Si O O Si O Si O O Si Si O O O Si O Si O O Si O Si O O O O Hf Hf O Hf Hf O O O O O O O O Hf O O Hf Hf O Hf O Hf Hf O O O Hf O Hf Hf O Hf O Hf O O O O Hf O Hf Hf O Hf O Hf O Hf O O O O O O O O O O O O O O O Hf Hf Hf O O O Ba O O Ba Ba O O O Ba Ba O O O Ba O Ba Ba Ba Ba O O Ba Ba", "tags": "000100001100000111100001011101001111100100100110101111101101001110011110211212212211111222212122211111211222112122121222111211122212112221212112111111111111111111111111", "positions_angstrom": [[8.595, 2.858, 5.111], [7.49, 2.323, 7.421], [4.572, 2.184, 7.705], [4.763, 3.282, 11.577], [8.938, 7.068, 8.362], [7.246, 3.088, 6.012], [4.482, 1.883, 6.116], [7.182, 4.684, 6.294], [6.702, 1.879, 12.526], [4.011, 0.094, 9.946], [0.291, 10.341, 7.775], [3.583, 8.041, 5.659], [9.866, 8.601, 6.069], [5.073, 6.066, 6.223], [10.054, 2.414, 5.713], [8.734, 5.849, 10.4], [5.278, 5.808, 11.05], [5.479, 2.897, 13.094], [4.382, 2.01, 13.918], [5.875, 2.416, 5.432], [7.478, 7.368, 6.261], [3.532, 6.531, 6.263], [8.811, 2.454, 8.343], [5.374, 7.457, 10.967], [6.568, 6.095, 6.798], [10.517, 4.106, 11.316], [2.016, 8.86, 10.292], [3.95, 2.043, 15.598], [2.935, 6.519, 7.784], [3.295, 4.64, 9.807], [10.207, 0.818, 5.375], [3.209, 9.513, 6.247], [2.98, 5.073, 12.416], [0.796, 9.713, 11.01], [1.097, 0.765, 11.064], [6.051, 4.169, 13.829], [8.885, 1.129, 9.248], [2.65, 5.409, 5.449], [6.499, 6.269, 8.419], [9.0, 2.841, 13.616], [4.184, 0.282, 5.871], [2.167, 3.931, 5.99], [0.78, 5.524, 9.228], [8.343, 9.506, 7.888], [10.048, 2.59, 7.323], [7.744, 6.721, 9.437], [3.901, 3.586, 16.002], [9.527, 10.202, 8.785], [8.966, 3.788, 9.186], [0.786, 3.398, 5.287], [4.05, 4.77, 11.316], [1.899, 10.302, 15.351], [9.966, 9.381, 10.061], [4.427, 7.945, 9.714], [9.869, 9.749, 13.584], [2.064, 4.099, 7.625], [3.418, 9.186, 9.487], [4.258, 0.436, 20.17], [1.741, 9.798, 5.651], [9.999, 4.815, 10.034], [8.673, 8.107, 7.093], [3.147, 9.31, 7.849], [0.366, 9.023, 12.436], [7.456, 0.988, 14.878], [8.074, 1.559, 13.544], [3.262, 2.797, 5.586], [2.335, 5.307, 8.695], [6.957, 7.704, 10.452], [0.287, 5.184, 14.298], [10.028, 5.654, 15.633], [4.998, 8.138, 12.319], [0.245, 10.005, 6.185], [3.948, 2.435, 25.51], [7.598, 2.148, 21.036], [6.133, 5.937, 21.763], [1.507, 2.435, 25.571], [9.235, 0.816, 21.453], [2.656, 4.184, 25.145], [9.156, 7.684, 23.556], [8.292, 9.183, 19.126], [0.068, 5.933, 24.046], [9.197, 9.439, 25.506], [2.126, 1.288, 21.094], [10.475, 9.639, 21.903], [2.941, 7.165, 17.957], [5.214, 9.392, 21.951], [0.313, 7.048, 16.1], [9.196, 2.438, 25.509], [6.755, 2.436, 25.563], [2.655, 0.684, 25.144], [6.436, 0.686, 23.745], [10.376, 2.417, 21.93], [7.902, 4.186, 25.138], [0.216, 4.199, 21.124], [1.507, 9.432, 25.569], [0.07, 2.436, 24.04], [9.159, 0.692, 23.553], [8.16, 8.009, 16.11], [1.117, 7.811, 17.792], [6.41, 8.084, 19.698], [8.7, 4.91, 20.703], [2.907, 9.403, 14.513], [2.656, 7.683, 25.146], [4.959, 4.186, 19.895], [0.295, 7.885, 20.925], [5.318, 5.936, 24.036], [6.432, 4.186, 23.746], [7.903, 7.685, 25.138], [10.431, 3.663, 19.226], [3.56, 2.682, 20.42], [3.908, 0.686, 23.559], [8.794, 7.697, 20.629], [6.756, 5.937, 25.562], [3.949, 9.438, 25.516], [7.005, 7.798, 21.515], [3.907, 7.69, 23.559], [3.116, -0.26, 21.656], [7.905, 0.686, 25.136], [1.184, 0.685, 23.755], [0.071, 9.434, 24.04], [0.457, 6.087, 21.902], [9.125, 5.257, 18.725], [2.303, 8.617, 20.847], [5.318, 2.436, 24.037], [2.214, 4.158, 20.7], [8.396, 9.659, 17.172], [5.202, 2.33, 21.805], [1.182, 4.187, 23.759], [1.509, 5.934, 25.577], [3.952, 5.936, 25.513], [7.719, 9.863, 21.461], [6.757, 9.437, 25.564], [7.347, 4.251, 18.622], [6.67, 0.135, 19.098], [9.153, 4.192, 23.554], [3.905, 4.19, 23.556], [9.197, 5.935, 25.518], [9.229, 0.513, 19.516], [1.184, 7.68, 23.757], [6.14, 0.594, 20.981], [5.318, 9.437, 24.04], [6.786, 4.072, 20.723], [0.084, 8.923, 19.102], [6.434, 7.687, 23.747], [6.239, 7.92, 15.955], [4.654, 9.341, 18.004], [8.985, 8.639, 14.299], [8.456, 6.035, 15.33], [1.059, 2.856, 13.294], [2.084, 7.115, 13.602], [1.658, 9.654, 16.825], [3.072, 2.394, 18.593], [8.944, 0.341, 12.794], [0.999, 1.008, 18.616], [5.978, 1.486, 9.819], [10.006, 4.626, 16.874], [0.482, 6.386, 19.179], [8.486, 7.09, 17.904], [5.506, 9.804, 14.184], [0.436, 0.016, 14.57], [7.528, 1.691, 17.344], [5.877, 5.266, 16.512], [2.104, 4.49, 17.799], [2.317, 1.91, 9.232], [2.384, 1.394, 15.506], [4.899, 0.984, 16.326], [3.598, 6.316, 20.892], [8.286, 5.139, 12.955]]}, "run_times": ["melt and quench of 2 cells with the learned potential PET-MAD, 64 runs (168 atoms): 2,013 to 5,289 s each on 4 vCPUs (AMD EPYC, Intel Xeon).", "r²SCAN relaxation, 127 runs (168 atoms): 137 to 1,746 s each on 16 vCPUs (AMD EPYC, Intel Xeon).", "HSE06 single point, 4 runs (168 atoms): 495 to 1,125 s each on 16 vCPUs (AMD EPYC, Intel Xeon).", "r²SCAN relaxation (168 atoms): 643 s on 16 vCPUs (AMD EPYC)."]}